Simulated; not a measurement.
{"formula": "LuV2O6", "space_group": "P-1", "property": "lattice thermal conductivity", "of": {"temperature_K": 300}, "method": {"name": "the phonons' Boltzmann equation with three-phonon, four-phonon and isotope scattering but none by spins, and wave-like tunnelling between branches, on forces from r²SCAN+U", "program": "The DFT code, phono3py 4.13 and FourPhonon 1.3, with our own scripts for the force constants", "known_error": "In our test of r²SCAN near 300 K on 44 crystals that are bonded in three dimensions, it lay typically 13% above single crystals' measured values and 50% above polycrystals', and one in ten was off by a factor of 2. None of those was a metal or a magnet, or held hydrogen."}, "notes": ["Those differ slightly, which adds to the error of any difference between the runs, and can by itself fail a check.", "The crystal is taken as perfectly ordered, and any mixing of its elements on one kind of site, as in a solid solution, would usually lower the conductivity, and greatly if their masses differ widely.", "The conductivity is a mean over directions, for the perfect lattice as it is at 0 K, whether or not that survives to this temperature.", "The force constants were fitted to the forces in 70 randomly displaced supercells, with Born charges found by perturbation theory with PBEsol+U, on the crystal as relaxed in that, with a U of 2.4 eV on V.", "The forces are those of the antiferromagnetic state that was calculated, at 0 K. Heat that the spins carry is left out, and so is their scattering of phonons. That scattering would lower the lattice's part, above all where the spins are disordered. In our test at 300 K, MnF₂, MnO and MnTe, and NiO and Fe₂O₃ with a U, came out at 0.7 to 1.4 times their measured conductivities, but Cr₂O₃ at 3.4 times.", "The strongest bonds set the cubic forces' share, which says little of a loosely held atom.", "The carriers' medians are weighted by the heat that each mode carries, and that of the free path needn't be the product of the other two. These medians follow whichever modes still carry the heat, so more scattering can raise them.", "Branches are counted from the lowest at each wavevector.", "The phonons' mesh has 441 wavevectors, and a listed mode's share of the heat is that of all its equivalent wavevectors together. The modes nearest Γ also stand for the longer waves that the mesh misses, so their shares, and those of the lowest frequencies, depend on the mesh.", "Tunnelling between branches is in the conductivity, and is left out of the shares of the heat and of the medians.", "The grains' walls are taken to scatter every phonon. The values by axis within one grain have the bulk crystal's tunnelling.", "The heat capacity and the diffusivity too are the vibrations' alone.", "Wavevectors q are in the reciprocal axes of the conventional cell.", "The remaining notes are on the crystal's structure and ground state.", "r²SCAN+U can choose the wrong magnetic order, or give one to a crystal that really has none.", "A U can give moments to a compound with one d electron that really has none, as it does the metal SrVO₃, and VO₂, whose ions really pair.", "With a U, an order of the d orbitals can distort a crystal far more than it really does."], "caution": "The crystal's structure or ground state is in some doubt; see the notes after the results.", "values": {"conductivity_W_per_m_K": 4.5, "conductivity_by_axis_W_per_m_K": {"a": 4.0, "b": 4.1, "c": 5.5}, "principal_conductivities_W_per_m_K": [3.9, 4.1, 5.6], "isotopically_pure_conductivity_W_per_m_K": 4.5, "conductivity_in_100_nm_grains_W_per_m_K": 3.1, "conductivity_by_axis_within_one_100_nm_grain_W_per_m_K": {"a": 2.8, "b": 2.8, "c": 3.9}, "frequency_below_which_heat_is_carried_in_100_nm_grains_cm-1": {"50%": 69, "90%": 338}, "percent_of_heat_by_the_lowest_three_branches_in_100_nm_grains": 62, "lattice_thermal_diffusivity_mm2_per_s": 1.7, "isochoric_heat_capacity_MJ_per_m3_K": 2.62, "heat_carriers": {"median_free_path_nm": 41, "median_speed_km_per_s": 2.8, "median_lifetime_ps": 13, "percent_of_heat_capacity_that_carries_half_the_heat": 0.53}, "frequency_below_which_heat_is_carried_cm-1": {"50%": 53, "90%": 245}, "percent_of_heat_by_frequency_cm-1": {"0 to 50": 46, "50 to 100": 31, "100 to 150": 5, "150 to 200": 5, "200 to 250": 3, "250 to 300": 2, "300 to 350": 1, "350 to 400": 1, "400 to 450": 1, "over 450": 4}, "percent_of_heat_by_branch": {"1": 32, "2": 27, "3": 16, "4": 3, "5": 1, "6": 2, "7 to 54": 19}, "modes_that_carry_the_most_heat": [{"branch": 1, "at": "q = (0, 0, 1/7)", "equivalent_wavevectors": 2, "frequency_cm-1": 22, "speed_km_per_s": 3.1, "lifetime_ps": 150, "percent_of_heat": 5.0}, {"branch": 1, "at": "q = (1/9, 0, 0)", "equivalent_wavevectors": 2, "frequency_cm-1": 22, "speed_km_per_s": 2.7, "lifetime_ps": 120, "percent_of_heat": 3.6}, {"branch": 2, "at": "q = (0, 1/7, 0)", "equivalent_wavevectors": 2, "frequency_cm-1": 30, "speed_km_per_s": 3.8, "lifetime_ps": 56, "percent_of_heat": 3.2}, {"branch": 3, "at": "q = (0, 0, 1/7)", "equivalent_wavevectors": 2, "frequency_cm-1": 44, "speed_km_per_s": 5.7, "lifetime_ps": 23, "percent_of_heat": 2.7}, {"branch": 2, "at": "q = (0, 0, 1/7)", "equivalent_wavevectors": 2, "frequency_cm-1": 27, "speed_km_per_s": 3.8, "lifetime_ps": 43, "percent_of_heat": 2.2}, {"branch": 1, "at": "q = (1/9, 1/7, 1/7)", "equivalent_wavevectors": 2, "frequency_cm-1": 28, "speed_km_per_s": 2.8, "lifetime_ps": 57, "percent_of_heat": 1.8}, {"branch": 3, "at": "q = (1/9, 0, 0)", "equivalent_wavevectors": 2, "frequency_cm-1": 44, "speed_km_per_s": 5.2, "lifetime_ps": 16, "percent_of_heat": 1.8}, {"branch": 3, "at": "q = (0, 1/7, 0)", "equivalent_wavevectors": 2, "frequency_cm-1": 42, "speed_km_per_s": 5.5, "lifetime_ps": 15, "percent_of_heat": 1.8}], "heat_capacity_weighted_anharmonic_linewidth_percent_of_frequency": 2.3, "cubic_forces_at_classical_thermal_displacements_percent_of_harmonic": 15, "four_phonon_percent_of_heat_carrying_phonons_scattering": 6, "tunnelling_percent_of_conductivity": 10}, "structure": {"cell": {"a": 5.083, "b": 6.584, "c": 7.247, "alpha": 74.67, "beta": 69.52, "gamma": 69.78}, "sites": [["Lu", "2i", 0.0266, 0.0337, 0.2197], ["V", "2i", 0.2476, 0.3572, 0.3547], ["V", "2i", 0.2823, 0.3794, 0.8333], ["O", "2i", 0.1415, 0.3836, 0.1238], ["O", "2i", 0.1774, 0.4487, 0.5865], ["O", "2i", 0.188, 0.1199, 0.8971], ["O", "2i", 0.1988, 0.1053, 0.4491], ["O", "2i", 0.3478, 0.7061, 0.2243], ["O", "2i", 0.381, 0.6923, 0.7439]], "relaxed_in": "r²SCAN+U (U = 1 eV on V)", "starting_structure": "a calculated one from the Alexandria database"}, "ground_state": {"method": "r²SCAN+U", "program": "dft", "energy_above_hull_meV_per_atom": 65, "magnetic_order": "antiferromagnetic", "kind_of_order_is_decided_in_this_method": false}, "notes_on_the_results": {"notes": ["The direction of the lowest principal value lies 35° from b.", "The conductivity would be 6% higher without four-phonon scattering, and unchanged in the relaxation-time approximation.", "Our own correction for the longest sound waves, which phono3py's mesh samples poorly, gives 16% of the conductivity.", "Tunnelling isn't calculated again for the mean values without four-phonon scattering, with one isotope of each element and in grains, but is held at 0.46 W/(m K).", "By the fitted force constants, the lowest optical mode at Γ is 80 cm⁻¹, with 79% of its kinetic energy on Lu, 10% on V and 10% on O; and the lowest mode of the waves that double the cell, at q = (1/2, 1/2, 1/2), is 56 cm⁻¹, with 71% of its kinetic energy on Lu and 19% on O.", "A separate calculation of its harmonic spectrum, by frozen waves, found no imaginary mode at its own wavevectors.", "The remaining notes are on the crystal's structure and ground state.", "The crystal's relaxation began in space group C2/m with 9 atoms in the primitive cell, and didn't keep that symmetry.", "Against the structure on which the magnetic orders were first compared, the lowest one's relaxation strains the crystal by up to 1.5% and shifts atoms by up to 0.30 Å."]}, "run_times": {"this_property": ["Drawing of randomly displaced supercells: 5 s on 4 vCPUs (AMD EPYC).", "r²SCAN+U single point, 73 runs (spin-polarised): from 93 s (144 atoms, 4 k-points) to 10 min (180 atoms, 2×2×2 k-mesh) on 16 vCPUs, summing to 4.1 h.", "r²SCAN+U single point (180 atoms, 4 k-points, spin-polarised): 18 min on 16 vCPUs (AMD EPYC).", "PBEsol+U single point, 3 runs (36 atoms, spin-polarised): from 15 s (24 k-points) to 41 s (96 k-points) on 16 vCPUs (AMD EPYC), summing to 76 s.", "PBEsol+U search for the lowest filling of the orbitals (36 atoms, 8 k-points, spin-polarised, light settings): 93 s on 4 vCPUs (AMD EPYC).", "PBEsol+U relaxation (36 atoms, 24 k-points, spin-polarised, 9 steps): 31 s on 16 vCPUs (AMD EPYC).", "PBEsol+U single point with band energies, 3 runs (36 atoms, 96 k-points, spin-polarised): from 32 s (bands at 15 k-points) to 88 s (bands at 84 k-points) on 16 vCPUs (AMD EPYC), summing to 3.2 min.", "PBEsol+U DFPT permittivity and Born charges with their ground state (36 atoms, 60 k-points, 240-point k-mesh for the field's response in a reduced basis, spin-polarised): 32 min on 32 vCPUs (Intel Xeon).", "phono3py and FourPhonon, phonon Boltzmann transport with three-phonon scattering and randomly sampled four-phonon processes, after a fit of force constants to given forces (18 atoms, 441 three-phonon q-points): 12 min on 16 vCPUs (AMD EPYC).", "Together these used 92 vCPU-hours."]}}